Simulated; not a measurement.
{"formula": "BaSO3", "space_group": "Pm", "property": "second-order optical susceptibility", "method": {"name": "r²SCAN perturbation theory to third order, for the electrons at low frequency with the ions held", "program": "The DFT code, with our own scripts for the figures over directions", "known_error": "In our tests on 17 crystals with gaps over 1.5 eV in r²SCAN, a main entry was typically 15% from the one measured with infrared light and at worst 3 times it, in NaNO₂, and small entries were far rougher."}, "notes": ["The response has local fields but no excitons, and keeps r²SCAN's own gap, which is about 5.0 eV on its k-mesh, though a mesh can miss the band edges.", "d is half of χ⁽²⁾, in Voigt's notation with x along a, y along b and z normal to both. Symmetry, and Kleinman's at low frequency, gives the entries that aren't listed, and all change sign in the inverted crystal.", "A powder's d is Kurtz and Perry's root mean square over orientations, which ignores phase matching. The largest d is a size, without its sign.", "Miller's ratio is the powder's d over the cube of the mean linear susceptibility.", "The remaining notes are on the crystal's structure and ground state.", "The gap in r²SCAN is typically 20 to 30% too narrow, by our tests."], "caution": "The crystal's structure or ground state is in some doubt; see the notes after the results.", "structure": {"cell": {"a": 4.662, "b": 5.49, "c": 6.842, "beta": 107.72}, "sites": [["Ba", "1a", 0, 0, 0], ["Ba", "1b", 0.3023, 0.5, 0.5545], ["S", "1a", 0.7249, 0, 0.4558], ["S", "1b", 0.5004, 0.5, 0.0907], ["O", "1a", 0.3807, 0, 0.4061], ["O", "1b", 0.1924, 0.5, 0.1302], ["O", "2c", 0.4853, 0.279, 0.9504], ["O", "2c", 0.8289, 0.2204, 0.598]], "relaxed_in": "r²SCAN", "starting_structure": "a calculated one from the Alexandria database"}, "values": {"powder_d_pm_per_V": 0.89, "largest_d_with_pump_and_harmonic_polarised_alike_pm_per_V": 1.55, "light_polarised_for_that_d": "at θ = 67° from z and φ = 180° from x", "d_pm_per_V": {"d11": -1.39, "d12": 0.98, "d13": -0.59, "d31": 0.23, "d32": -0.19, "d33": -0.02}, "refractive_indices_for_light_polarised": {"at θ = 9° from z and φ = 0° from x": 1.695, "at θ = 81° from z and φ = 180° from x": 1.714, "along b": 1.735}, "miller_ratio_pm_per_V": 0.122}, "ground_state": {"method": "r²SCAN", "program": "dft", "energy_above_hull_meV_per_atom": 100, "magnetic_order": "none"}, "notes_on_the_results": {"notes": ["The remaining notes are on the crystal's structure and ground state.", "Another structure of this formula, one from the Materials Project in space group P2_1/m, lies 14 meV per atom below the crystal."]}, "run_times": {"this_property": ["r²SCAN DFPT Raman tensors and χ⁽²⁾ with their ground state (10 atoms, 36 k-points, 60-point k-mesh for the density and further k-points of its own for the field's response): 54 s on 16 vCPUs (Intel Xeon)."]}}